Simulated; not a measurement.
{"formula": "Ba6PTe2Br3", "space_group": "C2/m", "property": "relaxed structure and formation energy", "method": {"name": "r²SCAN+rVV10", "program": "dft"}, "notes": ["A learned potential took the relaxation's first steps, and DFT finished it. No distortion of lower symmetry was looked for, except any that an order of spins or orbitals brings, so the crystal may be unstable against one.", "The values with spin–orbit coupling rest on a further run, with no atom moved. All the others leave it out.", "The hull is built from a list of measured and predicted phases of these elements, in the same method. Most of those were relaxed by a learned potential and then loosely by DFT, which in a few left the potential's cell as it was.", "The states at the Fermi level are averaged over about 0.1 eV.", "A label such as Ba1 counts that element's sites, in the structure's order.", "Our list of phases has no other structure of this formula, so none was compared."], "structure": {"cell": {"a": 8.362, "b": 14.446, "c": 8.076, "beta": 110.15}, "sites": [["Ba", "4i", 0.2311, 0, 0.7603], ["Ba", "8j", 0.2351, 0.1561, 0.2381], ["P", "2a", 0, 0, 0], ["Te", "4g", 0, 0.3339, 0], ["Br", "2d", 0, 0.5, 0.5], ["Br", "4h", 0, 0.1727, 0.5]], "relaxed_in": "r²SCAN+rVV10", "before_relaxation": {"source": "a calculated one from the Alexandria database", "space_group": "C2/m", "cell": {"a": 8.439, "b": 14.583, "c": 8.283, "beta": 109.84}, "sites": [["Ba", "4i", 0.232, 0, 0.7662], ["Ba", "8j", 0.2332, 0.1554, 0.2335], ["P", "2a", 0, 0, 0], ["Te", "4g", 0, 0.3335, 0], ["Br", "2d", 0, 0.5, 0.5], ["Br", "4h", 0, 0.1708, 0.5]]}}, "values": {"formation_energy_eV_per_atom": -1.964, "energy_above_hull_meV_per_atom": 10, "cohesive_energy_eV_per_atom": 4.16, "band_gap_eV": 0.0, "states_at_fermi_level_per_eV_per_atom": 0.37, "unenhanced_sommerfeld_coefficient_mJ_per_K2_per_mol_of_atoms": 0.86, "density_g_per_cm3": 4.9, "volume_Å3_per_atom": 38.16, "magnetic_order": "none", "formation_energy_with_spin_orbit_eV_per_atom": -1.961, "band_gap_with_spin_orbit_eV": 0.0, "states_at_fermi_level_with_spin_orbit_per_eV_per_atom": 0.37, "dimensions_of_bonding": 3, "is_polar": false, "nearest_neighbours_Å": {"Ba–P": 3.17, "Ba–Br": 3.35, "Ba–Te": 3.4}, "neighbours": {"Ba1": "1 P at 3.17 Å, 2 Te at 3.40 Å and 3 Br (2 at 3.40 and 1 at 3.57 Å) [BaPTe₂Br₃ octahedron, angles 85 to 94°]", "Ba2": "1 P at 3.17 Å, 3 Br (1 at 3.35, 1 at 3.36 and 1 at 3.50 Å) and 2 Te at 3.40 Å [BaPBr₃Te₂ octahedron, angles 85 to 94°]", "P": "6 Ba at 3.17 Å", "Te": "6 Ba at 3.40 Å", "Br1": "6 Ba (4 at 3.35 and 2 at 3.57 Å)", "Br2": "6 Ba (2 at 3.36, 2 at 3.40 and 2 at 3.50 Å)"}, "lowest_mixture_of_other_formulas": [{"formula": "Ba3PBr2", "space_group": "Fddd", "share_of_atoms": 0.5, "formation_energy_eV_per_atom": -1.889, "structure_is_from": "Alexandria"}, {"formula": "Ba6Te5Br", "space_group": "C2/m", "share_of_atoms": 0.4, "formation_energy_eV_per_atom": -2.095, "structure_is_from": "Alexandria"}, {"formula": "BaBr2", "space_group": "Pnma", "share_of_atoms": 0.075, "formation_energy_eV_per_atom": -2.556, "structure_is_from": "the Materials Project"}, {"formula": "Ba", "share_of_atoms": 0.025}], "energy_above_that_mixture_meV_per_atom": 10}, "notes_on_the_results": {"notes": ["Through its 1 P, 2 Te and 3 Br, each Ba shares edges with 12 Ba, and corners with 6 Ba (Ba–P/Te/Br–Ba 172 to 180°).", "The formation energy is relative to bcc Ba, black P (measured enthalpies usually start from red P or else from white P, which lies higher), trigonal Te and solid Br₂.", "No moments survive from a start with parallel spins."], "on_the_method": {"known_error": "On compounds with a large volume per atom in our tests, it missed measured formation enthalpies by 0.06 eV per atom and volumes by 1.7% on average. Its competing phases and elements may have used any of our builds. Put on one zero, their energies agreed within 0.13 meV per atom in nine of ten, but about one magnetic run in fifty ended in another state."}}, "run_times": {"relaxation_and_ground_state": ["The learned potential PET-MAD, first guess at the structure, which DFT may not use (12 atoms): 12 s on 4 vCPUs (AMD EPYC).", "r²SCAN+rVV10 single point (12 atoms, 3×3×3 k-mesh, spin-polarised): 29 s on 4 vCPUs (Intel Xeon).", "r²SCAN+rVV10 single point, 2 runs (12 atoms, 80 k-points, light settings): 6 s and 11 s (spin-polarised) on 16 vCPUs.", "r²SCAN+rVV10 relaxation, 2 runs (12 atoms): 20 s (100 k-points, 5 steps) and 30 s (6×6×6 k-mesh, 3 steps) on 16 vCPUs (Intel Xeon).", "r²SCAN+rVV10 single point with band energies (12 atoms, 5×5×5 k-mesh, bands at 150 k-points): 18 s on 16 vCPUs (Intel Xeon).", "r²SCAN+rVV10 single point with density of states (12 atoms, 36 k-points, 288-point k-mesh for the density of states): 15 s on 16 vCPUs (Intel Xeon).", "r²SCAN+rVV10+SOC single point with density of states (12 atoms, 36 k-points, 288-point k-mesh for the density of states): 48 s on 16 vCPUs (Intel Xeon).", "Together these used 42 vCPU-minutes."]}}